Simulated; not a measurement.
{"formula": "Zn2ScSbO6", "space_group": "R3", "property": "spontaneous polarisation and its reversal", "method": {"name": "r²SCAN, by the Berry phase along a path from a relaxed non-polar structure, at 0 K", "program": "The DFT code, with our own scripts for that structure, the path, the branch and the barrier", "known_error": "In our tests on 22 ferroelectric phases, the polarisation at 0 K was typically 28% from the one measured at finite temperature and usually too high, by half or more in all five with barriers under 5 meV per atom. At worst it was 6.6 times the measured one in SrBi₂Ta₂O₉ and 3.5 times in Sn₂P₂S₆, or 1.9 and 2.3 times other published values, which we took up only after seeing those misses. No measurement tests the barrier or the field."}, "notes": ["The polarisation is the change from the reference, a non-polar structure halfway to the reversed crystal, on the one branch that the Berry phase follows over 6 points of a path from there to the crystal, which are interpolated and not relaxed. It is the charge that this route carries, and one that moves other atoms, or turns whole molecules, can give another size or the opposite sign.", "The reference was relaxed with its symmetry held, and is given with its own axes, origin and order of sites.", "The shifts of the crystal's sites run from the reference to the crystal, and are measured from the mean of the O atoms.", "The reference is the top of the path. Another route could be easier.", "The ideal field comes from the path's steepest slope of the energy against the polarisation, with the whole crystal turning over at once. Real crystals switch at far lower fields, by moving the walls between domains, if they don't break down first.", "Of four far references that were found, DFT was given only the two that a learned potential, PET-OMat, chose after relaxing each itself. No value here is the potential's.", "References were sought only in the crystal's primitive cell. An antipolar order that needs a larger cell wasn't tried, and could lie far lower, even below the crystal.", "The values leave out spin–orbit coupling.", "The remaining notes are on the crystal's structure and ground state.", "The gap in r²SCAN is typically 20 to 30% too narrow, by our tests."], "caution": "Some of these results are doubtful; see the notes after them.", "structure": {"cell": {"a": 5.23, "c": 14.038}, "sites": [["Zn", "3a", 0, 0, 0], ["Zn", "3a", 0, 0, 0.4947], ["Sc", "3a", 0, 0, 0.2173], ["Sb", "3a", 0, 0, 0.7124], ["O", "9b", 0.0327, 0.3396, 0.7845], ["O", "9b", 0.0414, 0.6777, 0.2891]], "relaxed_in": "r²SCAN", "starting_structure": "a calculated one, made by putting other elements into a structure from the Materials Project or the Crystallography Open Database and relaxing it with the learned potential PET-OMat"}, "values": {"spontaneous_polarisation_μC_per_cm2": 51.8, "switching_barrier_upper_bound_meV_per_atom": 13.3, "polar_well_depth_upper_bound_meV_per_atom": 13.3, "ideal_switching_field_upper_bound_MV_per_cm": 5.8, "its_components_along_the_axes_μC_per_cm2": {"c": 51.8}, "quanta_between_branches_μC_per_cm2": {"c": 203}, "shifts_along_the_polarisation_Å": {"Zn1": 0.61, "Zn2": 0.62, "Sc": 0.19, "Sb": 0.13, "O1": 0.0, "O2": 0.0}, "reference_band_gap_eV": 3.44, "reference_energy_above_the_crystal_meV_per_atom": 13.3, "reference_structure": {"space_group": "R-3", "cell": {"a": 5.264, "c": 14.041}, "sites": [["Zn", "6c", 0, 0, 0.2471], ["Sc", "3a", 0, 0, 0], ["Sb", "3b", 0, 0, 0.5], ["O", "18f", 0.0125, 0.3707, 0.2478]]}}, "ground_state": {"method": "r²SCAN", "program": "dft", "energy_above_hull_meV_per_atom": 8, "magnetic_order": "none"}, "notes_on_the_results": {"notes": ["The path has a gap at every point that was calculated.", "Another reference, in space group R32, lies 392 meV per atom above the crystal. Its unrelaxed path's barrier is 392 meV per atom. By that route the polarisation would be 151 μC/cm² along −c, since other atoms end in other places, and so more or less charge is carried across the crystal.", "The search went on to far references, which take a large shear, or a shift of over 1.2 Å for some atom or 0.56 Å as a root mean square. Their paths' values are printed only for comparison, since a real crystal may well not switch by so long a route.", "A far one, in space group R-3m, lies 456 meV per atom above the crystal. Its unrelaxed path's barrier is 456 meV per atom, and it carries 51.8 μC/cm².", "A far one, in space group P-1, lies 334 meV per atom above the crystal. Its unrelaxed path's barrier is 949 meV per atom, and it carries 15.9 μC/cm²."]}, "run_times": {"this_property": ["r²SCAN relaxation, 5 runs (10 atoms): from 8 s (5×5×5 k-mesh, 2 steps) to 15 s (108 k-points, 7 steps) on 4 vCPUs (AMD EPYC), summing to 63 s.", "r²SCAN relaxation, 2 runs (10 atoms): 6 s (80 k-points, 2 steps) and 17 s (100 k-points, 12 steps) on 16 vCPUs (AMD EPYC).", "r²SCAN single point, 3 runs (10 atoms, 7×7×7 k-mesh): 10 to 14 s each on 4 vCPUs (AMD EPYC), summing to 36 s.", "r²SCAN single point (10 atoms, 7×7×7 k-mesh): 12 s on 16 vCPUs (AMD EPYC).", "r²SCAN single point with band energies, 7 runs (10 atoms): from 9 s (98 k-points, bands at 11 k-points) to 20 s (6×6×6 k-mesh, bands at 112 k-points) on 4 vCPUs (AMD EPYC), summing to 83 s.", "r²SCAN single point with band energies (10 atoms, 80 k-points, bands at 259 k-points): 10 s on 16 vCPUs (AMD EPYC).", "r²SCAN single point with Berry-phase polarisation, 17 runs (10 atoms): from 12 s (5×5×5 k-mesh) to 89 s (9×9×9 k-mesh) on 4 vCPUs (AMD EPYC), summing to 13 min.", "r²SCAN single point with Berry-phase polarisation, 15 runs (10 atoms): from 18 s (9×9×9 k-mesh) to 31 s (7×7×7 k-mesh) on 16 vCPUs (AMD EPYC), summing to 6.1 min.", "The learned potential PET-OMat, screening of polarisation-switching paths (10 atoms, 4 paths): 21 s on 4 vCPUs (AMD EPYC).", "Together these used 2.9 vCPU-hours."]}}